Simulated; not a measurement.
{"step": "HI* → H* + I*", "covered_by": "I*, 4 in the cell, or 4.3 a nm²", "face": "NiAl(110)", "about": "Part of a network of reactions for the thermal atomic layer deposition of NiAl on itself. The slab was cut from the crystal at rev-vdW-DF2's lattice (a = 2.881 Å), and is 6.2 Å thick, with its lowest 50% of atoms held and Al and Ni outermost. In rev-vdW-DF2 it had the lowest surface energy of 8 endings of 5 low-index faces that aren't polar, each in its smallest cell, at chemical potentials midway between those of the film's equilibria with its two neighbouring solids. In rev-vdW-DF2's tests of this slab with Cl, CO and an adatom, a finer k-mesh than the energies' moved an energy of adsorption by up to 0.02 eV (1.2%), a wider cell (where the site was the same) by 0.01 eV (1.1%), and more held layers by 0.04 eV (2.9%), where the percentages are of those energies' mean size.", "method": "Plane-wave PAW DFT in our DFT code. rev-vdW-DF2 made the structures and vibrations, from starts that learned potentials proposed, and r²SCAN+rVV10, optB88-vdW and RPBE are single points on those structures. optB88-vdW is close kin to rev-vdW-DF2, so their agreement shows little. RPBE has no dispersion, so it binds large fragments too weakly, to the slab and to each other. A star marks what is adsorbed. Energies are electronic, with no zero-point energy unless they say so. PET-MAD ran with D3 dispersion. The slab is Al32Ni32, with its lowest 32 atoms held, in a cell of 0.94 nm² by 25 Å, with a dipole correction. Its k-mesh is 2×2 shifted for structures and 3×3 for energies, which are extrapolated from a Gaussian smearing of 0.2 eV. Each energy had a search for lower electronic states. rev-vdW-DF2's also tested for a magnet, and the other methods have spin only where it found one. In a bond or a structure the slab's atoms are marked (s) and the layer's (l), and z is from the slab's highest atom under the layer alone. Atoms count as bonded within 1.22 times the sum of their covalent radii plus 0.1 Å, and hollows of different stacking aren't told apart. Wavenumbers are with the slab held still, so by the reduced mass the stretch of a bond to one of its atoms is too low, by up to about half where that atom is much the lighter. The layer is held still too, so the stretch of a heavy atom's bond to one of its light atoms can be several times too low. The layer's copies are spectators, and whatever the equation names is added to them. Every structure has that same count, which stay whole on the slab but are arranged anew, and its energy is taken against the layer alone, as its own search arranged it, which needn't be the lowest way. What is added can squeeze the spectators into the rest of a small cell, which can cost more than on a wide face at this coverage. Only a metal atom that is added, bare or in a complex, may bond to spectators, and not if one of its ligands is their like. Any other bond to one counts as another species, and so as another step. Whether such a layer would form, or last at a process's temperature, isn't tested here. Each reactant and product is at its lowest found, in a cell of its own with the whole layer.", "the_layer_alone_in_rev-vdW-DF2": {"copies_by_their_bonds": {"I to 2 Al and 2 Ni": 4}}, "search": "The learned potential PET-MAD began 18 scans and 40 guesses with the bonds half made, tried tops in 112 further arrangements of the spectators, and refined the lowest. DFT tried 3 of its lowest paths, and a lower one may exist. Moves between sites, of the spectators too, are taken to be faster than the step.", "known_errors": ["Against 15 barriers of small molecules on Ru, Rh, Ir and NiAl, derived from measurements (three are those of functionals that match molecular beams, one of them RPBE), the mean absolute error was 0.41 eV (46% of the mean size) in rev-vdW-DF2, 0.50 (55%) in r²SCAN+rVV10, 0.35 (39%) in optB88-vdW and 0.16 (18%) in RPBE. On average rev-vdW-DF2 put the 7 from the gas 0.56 eV (77%) too low, the 5 splittings on the surface 0.29 eV (31%) too low and the 3 recombinations 0.28 eV (22%) too high. In rev-vdW-DF2, 29 differences between them of over 0.2 eV (0.87 on average) were 58% off, and 86% had the right sign. So rev-vdW-DF2 missed our pass mark (0.2 eV and 25%, with differences under 50% off and 85% right in sign). RPBE met it. Trends between faces are barely tested. No measured case had a halogen, a precursor or a large ligand, or was on Mo or a silicide.", "That check is of clean faces. Among spectators only two values were checked, water's binding among O on Ru and CO's barrier to burning among O on Rh (with 0.44 of a layer, against the measured 0.5), and the mean absolute error was 0.18 eV (20% of the mean size) in rev-vdW-DF2, 0.33 (37%) in r²SCAN+rVV10, 0.18 (21%) in optB88-vdW and 0.27 (30%) in RPBE. These are too few for a pass.", "A lower arrangement may exist. A fragment that is no step's reactant has seldom had such a start.", "Of 161 random states and tops on covered faces, a search twice as long from another seed found one lower by over 0.1 eV for 29 (18%), by 1.12 eV at most, and only a higher one for 25. It found one for 1 of the 2 that had none.", "In 14 random cases with no spin in the narrower cells, VASP's r²SCAN+rVV10 gave the saddles' heights over their two ends within 0.008 eV of this program's on average (1.0% of their mean size), and 0.04 eV at worst."], "outcome": "The top is a saddle that was converged on DFT's forces, with a negative curvature along its mode. DFT relaxations from its two sides gave the structures before and after it. Those could stop at 0.05 eV/Å, so either may be a shelf and no true minimum.", "top_above_the_reactants_eV": {"covered": {"rev-vdW-DF2": -0.05, "r²SCAN+rVV10": -0.01, "optB88-vdW": -0.06}}, "top_above_the_free_molecule_eV": {"covered": {"rev-vdW-DF2": -0.29, "r²SCAN+rVV10": -0.29, "optB88-vdW": -0.34, "RPBE": 0.42, "range": "0.76 eV, 227% of their mean size (0.05 eV without RPBE)", "signs": "differ, but only by RPBE's"}}, "top_above_the_products_eV": {"covered": {"rev-vdW-DF2": 1.04, "r²SCAN+rVV10": 1.24, "optB88-vdW": 1.0, "RPBE": 0.9, "range": "0.34 eV, 33% of their mean size (0.24 eV without RPBE)"}}, "reaction_energy_eV": {"covered": {"rev-vdW-DF2": -1.09, "r²SCAN+rVV10": -1.25, "optB88-vdW": -1.05, "signs": "agree"}, "clean": {"rev-vdW-DF2": -1.55, "r²SCAN+rVV10": -1.88, "optB88-vdW": -1.45, "RPBE": -1.32}}, "rates": {"about": "By transition-state theory, at kT/h over the highest in free energy of the top and the two sides, with no tunnelling, diffusion or count of equivalent paths. Where two fragments meet, a constant is per site, and is to be multiplied by both coverages. The adsorbate's atoms vibrate harmonically on a rigid slab, with imaginary modes and those under 50 cm⁻¹ raised to that, which understates the entropy of what is loosely bound. They leave out the layer's own vibrations and the entropy of its arrangements.", "°C": [200, 300, 400], "forward": {"rev-vdW-DF2_zero_point_change_to_the_top_eV": -0.06, "rev-vdW-DF2_prefactor_over_the_top_at_300_°C_per_s": "8.2e+11", "log10_rate_constant_per_s": {"rev-vdW-DF2": [13.0, 12.9, 12.8], "r²SCAN+rVV10": [12.7, 12.6, 12.5], "optB88-vdW": [13.0, 12.9, 12.8], "RPBE": [9.9, 10.3, 10.5], "range": [3.1, 2.6, 2.3], "range_without_RPBE": [0.3, 0.3, 0.3]}}, "backward": {"rev-vdW-DF2_zero_point_change_to_the_top_eV": -0.08, "rev-vdW-DF2_prefactor_over_the_top_at_300_°C_per_s": "8.9e+12", "log10_rate_constant_per_s": {"rev-vdW-DF2": [2.6, 4.6, 5.9], "r²SCAN+rVV10": [0.6, 2.8, 4.4], "optB88-vdW": [3.0, 4.9, 6.2], "RPBE": [4.1, 5.7, 6.9], "range": [3.5, 2.9, 2.5], "range_without_RPBE": [2.4, 2.1, 1.8]}}, "from_the_gas": {"about": "Of an ideal gas that is trapped at every collision, and then either leaves or takes this step, on 15 sites a nm². It assumes a free way to where the path begins, which may be a ready hole in the layer, so the real chance may be orders of magnitude lower.", "collisions_per_site_and_s_at_10_Pa": [7100.0, 6500.0, 6000.0], "log10_chance_per_collision_if_the_way_in_is_free": {"rev-vdW-DF2": [-0.1, -0.2, -0.4], "r²SCAN+rVV10": [-0.1, -0.2, -0.4], "optB88-vdW": [0.0, -0.1, -0.2], "RPBE": [-6.8, -6.0, -5.4], "range": [6.8, 5.9, 5.2], "range_without_RPBE": [0.1, 0.1, 0.2]}}}, "in_rev-vdW-DF2": {"apart": {"HI*": "it lies clear of the slab", "H*": "H to 1 Al and 2 Ni", "I*": "I to 2 Al and 2 Ni"}, "along_the_path": {"before": {"eV_against_the_top_on_the_structures_mesh": 0.0, "parting_I1–H2_Å": 1.9, "bonded": "H to 1 Ni"}, "top": {"eV_against_the_top_on_the_structures_mesh": 0.0, "parting_I1–H2_Å": 1.95, "bonded": "H to 1 Ni"}, "after": {"eV_against_the_top_on_the_structures_mesh": -0.75, "parting_I1–H2_Å": 2.86, "bonded": "I to 1 Al and 1 Ni; H to 1 Al and 1 Ni"}}, "at_the_top": {"bonds_to_the_slab_Å": {"H2–Ni(s)": [1.66]}, "own_bonds_Å": {"I1–H2": 1.95}, "bader_charge_e": -0.33, "bader_charges_e": {"I1": -0.28, "H2": -0.06}, "work_function_eV": {"the_layer_alone": 4.27, "with_it": 4.86}, "wavenumbers_cm-1": "7i 33 48 320 376 890", "to_the_nearest_spectators_Å": ["I1–I(l) 3.90", "I1–I(l) 4.07", "I1–I(l) 4.29"], "structure_Å": "I1 0.00 0.00 3.40; H2 0.65 -0.02 1.57; Ni(s) 0.63 0.16 -0.08; I(l) 1.83 3.29 2.38; I(l) -1.61 -3.52 2.12; I(l) -3.80 1.57 2.18"}}, "notes": ["On the clean face's lowest proposed path DFT found no saddle, as it only falls towards the products, so there is no top to compare.", "HI* is bound differently on the clean face (H to 1 Ni), so the two faces' values are of unlike states.", "Where a top lies below the reactants or the products, the barrier is only the rise to the higher of those.", "In RPBE the reactant lies above the free molecule at this structure, so barriers and rates from that state mean little there."], "doubts": ["The barrier to getting through the layer from the gas has no estimate here, and may be what limits this step.", "Some of these results are doubtful; see the notes after them."], "notes_on_the_results": {"doubts": ["In rev-vdW-DF2 1 of 5 starts of HI* on the clean face didn't stay as they were. The lowest of those became H* + I*, 1.49 eV below the given state, which may be short-lived."]}, "run_times": ["a search for a fragment's layers with the learned potential PET-MAD (74 atoms): 964 s on 16 vCPUs (AMD EPYC).", "anneals by molecular dynamics, and relaxations with a learned potential, and not DFT (68 atoms): 43 s on one shared H100.", "relaxations with a learned potential, and not DFT (68 atoms): 1 s on one shared H100.", "rev-vdW-DF2 relaxation of a slab in our DFT code, 4 runs (68 atoms): 44 to 68 s each on 16 vCPUs (AMD EPYC).", "rev-vdW-DF2 single point on a slab in our DFT code, with a search for lower electronic states, 4 runs (68 to 70 atoms): 21 to 242 s each on 16 vCPUs (AMD EPYC, Intel Xeon).", "a search for a fragment's poses with the learned potential PET-MAD (66 atoms): 133 s on 16 vCPUs (AMD EPYC).", "a search for a step's saddles with the learned potential PET-MAD, 2 runs (66 to 70 atoms): 774 to 1,721 s each on 16 vCPUs (AMD EPYC, Intel Xeon).", "a search for a fragment's poses among spectators with the learned potential PET-MAD (70 atoms): 156 s on 16 vCPUs (AMD EPYC).", "rev-vdW-DF2 search for a saddle and its ends in our DFT code, with the learned potential PET-MAD choosing the steps (70 atoms): 615 s on 16 vCPUs (AMD EPYC).", "r²SCAN+rVV10 single point on a slab in our DFT code, with a search for lower electronic states, 2 runs (68 to 70 atoms): 222 to 334 s each on 16 vCPUs (Intel Xeon).", "optB88-vdW single point on a slab in our DFT code, with a search for lower electronic states, 2 runs (68 to 70 atoms): 44 to 89 s each on 16 vCPUs (Intel Xeon).", "RPBE single point on a slab in our DFT code, with a search for lower electronic states, 2 runs (68 to 70 atoms): 19 to 39 s each on 16 vCPUs (AMD EPYC, Intel Xeon).", "rev-vdW-DF2 force constants of an adsorbate by finite differences in our DFT code (70 atoms): 159 s on 16 vCPUs (Intel Xeon)."]}